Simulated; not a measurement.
{"material": "amorphous In₆₀Sn₃₀Zn₁₀ oxide", "nominal_atomic_percent": {"In": 23.08, "O": 61.54, "Sn": 11.54, "Zn": 3.85}, "how_its_cells_were_made": "The learned potential PET-MAD-S 1.6 cooled 6 melts of about 104 atoms (starting temperature 3700 to 4000 K) at 81 to 260 K/ps, with its pressure corrected to DFT's, to 45% of their starting temperature, and then to 300 K in a few ps. VASP, in r²SCAN+rVV10 without spin, then relaxed each glass's atoms and volume at 0 K. Springs kept the hot anions from pairing. So fast a quench leaves more disorder than a real glass has, and the composition may really crystallise or unmix.", "cell": "Number 5 of 6. One cell's values scatter about the glass's.", "atoms_in_the_cell": {"In": 24, "O": 64, "Sn": 12, "Zn": 4}, "structure": {"method": "A learned potential's quench, last relaxed in r²SCAN+rVV10 by our DFT code.", "cubic_cell_side_angstrom": 11.109, "positions_angstrom": {"In": [[4.79, 9.96, 10.64], [1.73, 4.46, 6.24], [0.08, 5.1, 2.85], [8.52, 8.94, 5.43], [10.65, 7.53, 0.38], [9.12, 1.9, 6.64], [3.67, 1.75, 0.35], [0.12, 0.1, 4.51], [1.97, 4.69, 10.67], [5.46, 6.65, 10.64], [0.7, 1.57, 8.41], [2.89, 6.91, 8.14], [7.83, 9.08, 9.09], [6.59, 6.13, 7.32], [2.85, 7.48, 1.24], [1.31, 10.58, 1.27], [6.27, 0.45, 4.97], [0.97, 7.76, 4.22], [3.28, 10.3, 3.81], [9.57, 5.49, 6.18], [5.14, 9.15, 7.22], [9.76, 10.83, 10.67], [6.83, 1.43, 1.49], [10.92, 9.59, 7.31]], "O": [[3.67, 3.45, 10.35], [6.87, 1.94, 3.56], [8.63, 5.19, 8.23], [1.28, 8.27, 8.07], [5.55, 5.37, 9.09], [6.39, 7.79, 8.54], [10.8, 9.08, 5.27], [10.4, 9.69, 1.46], [7.92, 6.72, 5.73], [1.5, 3.99, 4.17], [4.71, 7.15, 6.6], [0.3, 0.99, 0.1], [1.39, 8.79, 0.04], [8.94, 1.03, 1.28], [6.12, 8.46, 0.27], [4.59, 1.74, 5.16], [7.13, 10.41, 1.6], [9.65, 6.25, 1.73], [2.15, 0.93, 4.68], [0.08, 10.6, 9.14], [5.8, 4.23, 6.86], [5.68, 7.48, 3.67], [0.22, 1.53, 2.9], [9.09, 3.58, 5.47], [1.98, 2.53, 6.93], [2.26, 6.46, 5.67], [9.89, 2.5, 8.41], [3.88, 10.27, 5.94], [4.54, 1.7, 8.02], [2.76, 0.81, 2.02], [6.61, 3.49, 1.12], [4.59, 4.89, 4.21], [3.76, 8.75, 9.0], [5.5, 0.84, 11.1], [3.96, 9.23, 1.47], [1.1, 6.86, 2.14], [9.03, 11.0, 4.32], [9.53, 3.65, 2.5], [9.32, 8.75, 10.43], [9.4, 3.67, 10.96], [0.16, 5.85, 10.29], [7.18, 1.28, 6.78], [0.08, 5.04, 7.36], [5.8, 10.37, 8.8], [4.6, 6.09, 1.43], [10.65, 6.22, 4.53], [10.72, 0.57, 6.51], [3.09, 6.49, 10.41], [1.28, 9.85, 3.28], [3.04, 4.87, 7.92], [7.22, 5.02, 3.04], [9.04, 8.84, 7.42], [8.05, 8.57, 3.31], [7.42, 5.85, 10.97], [2.11, 0.03, 7.85], [8.17, 0.11, 9.4], [2.89, 11.0, 10.6], [1.1, 3.67, 1.44], [6.67, 9.73, 5.89], [6.43, 2.9, 9.37], [3.05, 8.07, 3.7], [0.89, 3.28, 9.64], [3.88, 3.07, 2.18], [5.27, 10.54, 3.4]], "Sn": [[10.52, 2.41, 1.18], [2.1, 2.4, 3.14], [6.52, 1.09, 8.69], [5.87, 8.95, 2.31], [8.86, 10.28, 2.5], [1.97, 9.71, 9.33], [4.62, 3.69, 8.53], [4.08, 6.76, 4.75], [8.34, 4.82, 1.24], [10.36, 4.39, 9.14], [3.25, 1.02, 6.51], [5.28, 4.48, 2.33]], "Zn": [[8.17, 3.27, 3.88], [7.41, 4.47, 9.6], [5.25, 3.43, 5.32], [7.51, 6.73, 3.8]]}}, "density": {"method": "The volume that VASP's r²SCAN+rVV10 gave after the learned potential's quench.", "known_error": "It was 4% from the measured density (root mean square) in 45 oxide glasses and dense films.", "g_per_cm3": 6.62}, "thermal_conductivity": {"method": "Calculated by the harmonic theory of Allen and Feldman, in r²SCAN+rVV10 without spin, by our plane-wave PAW DFT code. That relaxed the cell's atoms again at its volume, to 0.003 eV/Å, and found its force constants by perturbation theory, at 500 eV and Γ. They were interpolated to 4×4×4 wavevectors, with the long-ranged forces of the Born charges. A mode's diffusivity sums its couplings to the others by the heat flux, and we gave that sum's delta function a Gaussian's standard deviation of 0.93 meV, which is four spacings of the lower half of the modes. The modes have Bose–Einstein statistics, and the structure is frozen at every temperature. Anharmonicity, the long free paths of sound waves, any electrons' heat and a film's interfaces are left out.", "known_error": "It usually reads low, and it failed its check on films. For about 55 bulk oxide glasses at room temperature, it gave a median 0.8 of the measured value, and 0.65 to 1.1 for eight in ten. About a quarter of those were measured as diffusivities, which we multiplied by our own heat capacities. For 19 oxide and nitride films the median was 0.8 too, but that range was 0.5 to 1.6, and it predicted the changes between one laboratory's films no better than assuming none. In–Zn and In–Ga–Zn oxides read 0.45 to 0.75, and no oxide of Hf or Zr could be checked. Other temperatures are nearly unchecked, and the cold values can be much lower still, as Si₃N₄'s was at 100 K.", "cautions": ["Some of these results are doubtful; see the notes after them."], "at_300_k_w_per_m_k": 0.767, "along_x_y_and_z_at_300_k_w_per_m_k": [0.734, 0.816, 0.75], "by_temperature_w_per_m_k": {"100 K": 0.442, "150 K": 0.574, "200 K": 0.664, "250 K": 0.725, "300 K": 0.767, "400 K": 0.818, "500 K": 0.845, "600 K": 0.861}, "notes_on_the_results": {"cautions": ["In this cell, the Bragg reflections are near or over our limit for a glass, so there may be some crystalline order."]}}, "dielectric_response": {"method": "Perturbation theory in r²SCAN+rVV10 by our DFT code, on a shifted 2×2×2 mesh, with the ions' part from the harmonic modes at Γ. One soft mode can dominate that part in a cell.", "known_error": "These weren't themselves checked against measurements. In 356 oxide cells both constants were a median 2% above those of a method in VASP, whose static constant erred by about 25% against measured oxides. That one was 1.6 to 1.8 times too high for five of nine films with much La or Zr, and only 0.4 to 0.6 of the four highest measured constants, those of Nb₂O₅, SrTa₂O₆, LaLuO₃ and a bismuth borate.", "electronic_dielectric_constant": 4.41, "static_dielectric_constant": 16.9, "mean_born_charges_e": {"In": 3.3, "O": -2.12, "Sn": 3.98, "Zn": 2.13}}, "notes_on_the_results": {"remarks": ["2 of the 6 melts showed Bragg peaks at first, and ended amorphous only when cooled again, faster."]}, "run_times": ["r²SCAN+rVV10 relaxation, perturbation theory with a field and Allen–Feldman sums in our DFT code (104 atoms): 803 s on 16 vCPUs (AMD EPYC)."]}